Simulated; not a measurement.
{"series": "Adsorption of the hydrides of C, N, O and F on bare wurtzite ZnO(10-10), beyond DFT", "what_changes": "the element", "about": "These values are gathered from the members' own records, and the series may have further members that aren't given here. A pair of members is compared in the methods that have both. The methods disagree on it if two put it in opposite orders, each by more than any stated margin, and it's otherwise too close to tell if one is within that margin. Signs are counted likewise. A percentage is null where the mean size is within the margin. Agreement between methods doesn't show that they're right.", "quantities": [{"quantity": "adsorption energy, in eV", "methods_and_checks": ["Plane-wave PAW DFT, with one adsorbate in a periodic slab's cell. A learned potential proposed the poses, r²SCAN+rVV10 relaxed the best, and the other functionals took its lowest structure, which they relaxed again on metals and left as it was elsewhere, so another form may be lower in them. Each value is for the lowest structure found in which the adsorbate stays whole, counted from the clean slab and the free adsorbate, and is negative for binding. A member that reacted in every start, or in effect in its lowest structure, is missing. Reactions weren't searched for and no barrier was calculated, so a member with no remark on a lower product may be only metastable too. Members can also differ in their cell, as each one's coverage shows, and unlike surfaces in their slab's thickness and in how fully they're ended. The methods beyond DFT are single points on r²SCAN+rVV10's structures. The RPA takes the whole slab and PBEsol's orbitals, and rSE adds renormalised single excitations. A CCSD(T)-corrected value is RPA+rSE's on the slab, or failing that r²SCAN+rVV10's, plus CCSD(T)'s difference from it on a capped cluster."], "members": [{"member": "NH3", "note": "0.7 per nm²; N bonded to the surface's Zn at 2.04 Å, hydrogen-bonded; in RPA+rSE its class passed our check against measurements", "RPA+rSE": -1.37, "RPA": -1.28, "r²SCAN+rVV10": -1.46, "rev-vdW-DF2": -1.35, "RPBE-D3": -1.39, "HSE06-D3": -1.4, "ωB97M-V": -1.41}, {"member": "H2O", "note": "0.7 per nm²; O bonded to the surface's Zn at 2.03 Å, hydrogen-bonded; in RPA+rSE its class passed our check against measurements", "RPA+rSE": -1.17, "RPA": -1.09, "r²SCAN+rVV10": -1.28, "rev-vdW-DF2": -1.14, "RPBE-D3": -1.14, "HSE06-D3": -1.19, "ωB97M-V": -1.22}], "agreement": {"margin": 0.05, "all methods": {"on_each_member's_sign": {"agree": 2, "disagree": 0}, "on_each_pair's_order": {"agree": 1, "disagree": 0}}, "RPA against RPA+rSE": {"on_each_member's_sign": {"agree": 2, "disagree": 0}, "on_each_pair's_order": {"agree": 1, "disagree": 0}, "mean_difference": 0.085, "mean_absolute_difference_as_percent_of_the_mean_size": 6.7, "mean_absolute_difference_in_changes_between_members_as_percent_of_their_mean_size": 5.0}, "r²SCAN+rVV10 against RPA+rSE": {"on_each_member's_sign": {"agree": 2, "disagree": 0}, "on_each_pair's_order": {"agree": 1, "disagree": 0}, "mean_difference": -0.1, "mean_absolute_difference_as_percent_of_the_mean_size": 7.9, "mean_absolute_difference_in_changes_between_members_as_percent_of_their_mean_size": 10.0}, "rev-vdW-DF2 against RPA+rSE": {"on_each_member's_sign": {"agree": 2, "disagree": 0}, "on_each_pair's_order": {"agree": 1, "disagree": 0}, "mean_difference": 0.025, "mean_absolute_difference_as_percent_of_the_mean_size": 2.0, "mean_absolute_difference_in_changes_between_members_as_percent_of_their_mean_size": 5.0}, "RPBE-D3 against RPA+rSE": {"on_each_member's_sign": {"agree": 2, "disagree": 0}, "on_each_pair's_order": {"agree": 1, "disagree": 0}, "mean_difference": 0.005, "mean_absolute_difference_as_percent_of_the_mean_size": 2.0, "mean_absolute_difference_in_changes_between_members_as_percent_of_their_mean_size": 25.0}, "HSE06-D3 against RPA+rSE": {"on_each_member's_sign": {"agree": 2, "disagree": 0}, "on_each_pair's_order": {"agree": 1, "disagree": 0}, "mean_difference": -0.025, "mean_absolute_difference_as_percent_of_the_mean_size": 2.0, "mean_absolute_difference_in_changes_between_members_as_percent_of_their_mean_size": 5.0}, "ωB97M-V against RPA+rSE": {"on_each_member's_sign": {"agree": 2, "disagree": 0}, "on_each_pair's_order": {"agree": 1, "disagree": 0}, "mean_difference": -0.045, "mean_absolute_difference_as_percent_of_the_mean_size": 3.5, "mean_absolute_difference_in_changes_between_members_as_percent_of_their_mean_size": 5.0}}}]}